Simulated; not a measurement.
{"formula": "EuSe", "space_group": "Fm-3m", "property": "relaxed structure and ground state", "method": {"name": "r²SCAN+D4", "program": "dft", "in_general": "The crystal is relaxed with density functional theory in a plane-wave PAW code, using r²SCAN+D4, with spin. That is r²SCAN, a meta-GGA functional, with the D4 correction for dispersion forces. DFT starts from a learned potential's guess (PET-MAD or PET-OMat) where that lies near the starting structure, and from the starting structure too where the guess goes far. A few collinear magnetic orders are tried wherever a moment survives, and the relaxation keeps the starting symmetry unless such an order lowers it. All this is at 0 K, for perfectly ordered crystals, without zero-point energy, spin–orbit coupling or a Hubbard U. D4 adds an attraction between pairs of atoms, whose strength goes by their elements, their numbers of neighbours and their estimated charges, and a term for triples. For many elements the pairs' strength can change abruptly with the number of neighbours, which put steps of up to 40 meV per atom in the energies of their measured crystals as we scaled the cells. Such steps turned up with Be, Na, Mg, K, Ca, Cr, Mn, Fe, Co, Ni, Rb, Sr, Tc, Ru, Pd, In, Sn, Cs, Ba, Eu, Re, Os, Tl and Pb, though seldom with some of them. Smaller ones, of up to about 7 meV per atom, also turned up with some of the other elements, most often Mo and W.", "caveats": ["r²SCAN can make the volume of a compound of divalent Eu 5% too small. It also binds trivalent Eu too weakly, by about 0.6 eV for each Eu atom beyond its usual error, in our test against measurement.", "The ground state's runs didn't search the filling of the open d or f shell, so a state of lower energy, perhaps with a gap, may have been missed."]}, "notes": ["r²SCAN can make the volume of a compound of divalent Eu 5% too small. It also binds trivalent Eu too weakly, by about 0.6 eV for each Eu atom beyond its usual error, in our test against measurement.", "The dispersion term of r²SCAN+D4 can change abruptly with an atom's number of neighbours. As we scaled measured crystals' cells, this put steps of up to 4 meV per atom in the energies of some with Eu. We didn't check this crystal or its elements' references for such a step. One could make its cell and energy wrong."], "values": {"volume_Å3_per_atom": 28.35, "density_g_per_cm3": 6.76, "formation_energy_eV_per_atom": -2.347, "band_gap_eV": 0.0, "magnetic_order": "ferromagnetic", "net_spin_moment_μB_per_formula_unit": 7.0, "largest_atomic_spin_moment_μB": 6.84}, "structure": {"cell": {"a": 6.098}, "sites": [["Eu", "4a", 0, 0, 0], ["Se", "4b", 0.5, 0.5, 0.5]], "relaxed_in": "r²SCAN+D4", "starting_structure": "a measured one from the Crystallography Open Database", "before_relaxation": {"space_group": "Fm-3m", "cell": {"a": 6.191}, "sites": [["Eu", "4a", 0, 0, 0], ["Se", "4b", 0.5, 0.5, 0.5]]}}, "measured": ["Measured at an unlisted temperature: a = 6.191 Å (Wyckoff, Crystal Structures, volume 1, 1963; COD 9008634). The relaxed volume is 4.4% smaller."], "notes_on_the_results": {"notes": ["Relaxed EuSe: space group Fm-3m, 2 atoms in the primitive cell, 28.35 Å³ per atom, 6.76 g/cm³", "Neighbours: Eu has 6 Se at 3.05 Å [EuSe₆ octahedron]. Se has 6 Eu at 3.05 Å.", "Formation energy: −2.347 eV per atom, from distorted bcc Eu (space group Cmme, antiferromagnetic in r²SCAN+D4) and trigonal Se (space group P3_121).", "Magnetism: ferromagnetic, with a net moment of 7.00 μB per formula unit (μ₀M = 1.439 T). The pairs that Se bridges at over 140° are Eu–Se–Eu at 6.10 Å (180°). The moments within atomic spheres, whose radii are about 0.4 of each atom's shortest bond and so grow with it, are Eu 6.84, Se −0.07 μB.", "This is the lowest state found from five collinear starts. On the structure relaxed from parallel spins, rougher runs with fewer k-points give the states these energies in meV per Eu, by the share of Eu–Eu pairs that are opposed: parallel, 0; 1/4 at 4.31 Å and half at 6.10 Å, +12.6; half at 4.31 Å and all at 6.10 Å, +22; 2/3 at 4.31 Å and none at 6.10 Å, +23. With each relaxed and with the full k-points, the best other state of short period lies 21 meV per Eu higher. An order that turns over less often, as with two layers up and two down, or unevenly, as with one spin in four, lies closer to parallel spins, at +12.4 meV per Eu with the full k-points, but isn't counted as the best other state. The list leaves out further states, from +26 up.", "Band gap (r²SCAN+D4): none, as the valence and conduction bands overlap, by at least 0.18 eV. The density of states at the Fermi level, averaged over about 0.1 eV, is 0.25 per eV per atom. Its spin polarisation is 97%, in favour of the majority spin. It is a half-metal: the minority spin has a gap of 2.53 eV, with the Fermi level 2.47 eV above the gap's lower edge. But r²SCAN puts europium's filled 4f states too high, which often closes a gap, and makes what is said of the two spins unreliable. The electrons here nearly fill whole bands, so the real crystal may well be a semiconductor."], "on_the_method": {"caveats": ["The density of states at the Fermi level, averaged over about 0.1 eV, is 0.25 per eV per atom. Its spin polarisation is 97%, in favour of the majority spin. It is a half-metal: the minority spin has a gap of 2.53 eV, with the Fermi level 2.47 eV above the gap's lower edge. But r²SCAN puts europium's filled 4f states too high, which often closes a gap, and makes what is said of the two spins unreliable."]}}, "run_times": {"this_calculation": ["r²SCAN+D4 single point, 6 runs (spin-polarised): from 3 s (2 atoms, 6×6×6 k-mesh) to 47 s (8 atoms, 256 k-points, light settings) on 4 vCPUs (Intel Xeon), summing to 1.8 min.", "r²SCAN+D4 single point (8 atoms, 1,024 k-points, spin-polarised): 35 s on 16 vCPUs (Intel Xeon).", "r²SCAN+D4 relaxation, 2 runs (2 atoms, spin-polarised): 23 s (12×12×12 k-mesh, 4 steps) and 25 s (16×16×16 k-mesh, 2 steps) on 4 vCPUs (Intel Xeon).", "r²SCAN+D4 relaxation (4 atoms, 2,048 k-points, spin-polarised, 4 steps): 35 s on 16 vCPUs (Intel Xeon).", "r²SCAN+D4 single point with band energies, 4 runs (2 atoms, 16×16×16 k-mesh, spin-polarised): from 14 s (bands at 3 k-points) to 23 s (bands at 413 k-points) on 4 vCPUs (Intel Xeon), summing to 69 s.", "Together these used 34 vCPU-minutes."]}}